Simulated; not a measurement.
{"formula": "CaGe2O5", "space_group": "Pbam", "property": "point defect", "of": {"defect": "interstitial O"}, "method": {"name": "HSE06 supercell at one k-point, with the atoms held where r²SCAN left them after a search in PBEsol, and corrected for its size", "program": "VASP 6.6.1, with our DFT code for the band gap and the permittivities, and pydefect 0.10.1 for the correction", "known_error": "This sort of defect wasn't checked systematically, but donors' levels deeper than 0.1 eV were 0.3 eV from measured ones on average, and anion vacancies' 0.5 eV."}, "notes": ["Charges from +2 to −2 were calculated, in a supercell of 128 atoms whose images lie 11.4 Å apart. There, at one mean-value k-point, away from Γ, VASP relaxed 16 defect structures with PBEsol, and then, with r²SCAN, the best at each charge that the defect held. A relaxation stops, often at its first step in the second functional, once it is predicted to gain under 4 meV more in the first or 8 meV in the second, and that gain is counted. One that runs out of steps may have up to 50 meV left. The size correction (after Kumagai and Oba) uses a static permittivity of 9.2 to 10.8 by axis.", "Each charge's spin was chosen in PBEsol, at a k-point that splits degenerate levels, so a higher one may be the true one. Only its likeliest places were calculated, so a lower one may have been missed. Only the nearest neighbours are listed, so longer bonds may be left out.", "The remaining notes are on the crystal's structure and ground state.", "The measured crystal that matches it was made under high pressure, and may be only metastable at normal pressure.", "The gap in r²SCAN is typically 20 to 30% too narrow, by our tests."], "caution": "Some of these results are doubtful; see the notes after them.", "values": {"host_band_gap_eV": 4.88, "stable_charges": [1, 0, -1, -2], "further_charges_may_be_stable": true, "transition_levels": [{"charges": "+1/0", "above_valence_band_eV": 1.21, "below_conduction_band_eV": 3.67}, {"charges": "0/-1", "above_valence_band_eV": 3.06, "below_conduction_band_eV": 1.82}, {"charges": "-1/-2", "above_valence_band_eV": 3.07, "below_conduction_band_eV": 1.81}]}, "structure": {"cell": {"a": 7.314, "b": 8.294, "c": 5.722}, "sites": [["Ca", "4g", 0.1352, 0.3337, 0], ["Ge", "4e", 0, 0, 0.2466], ["Ge", "4h", 0.1086, 0.6458, 0.5], ["O", "4f", 0, 0.5, 0.2918], ["O", "4g", 0.1573, 0.0552, 0], ["O", "4h", 0.1567, 0.0719, 0.5], ["O", "8i", 0.1057, 0.7926, 0.2602]], "relaxed_in": "r²SCAN", "starting_structure": "a measured one from the Crystallography Open Database"}, "ground_state": {"method": "r²SCAN", "program": "our DFT code", "energy_above_hull_meV_per_atom": 0, "magnetic_order": "none"}, "notes_on_the_results": {"notes": ["VASP then ran HSE06 on five of the defect's structures and on the perfect cell, with the atoms held. Those are the states that were stable in r²SCAN or might become so, and the hybrid hasn't tested any other charge. The valence-band top is the perfect cell's highest level, moved by r²SCAN's step from its k-point to the true top, and the gap of 4.9 eV is HSE06's by our DFT code.", "The study in r²SCAN has these doubts. At a charge of +2, but for the move of the valence-band top to HSE06's, holes are bound hardly more deeply than in the perfect crystal, if at all, and may lie on the host. So that charge isn't counted. Whether a charge more positive than +1 is stable isn't known, since that turns on an energy that this method can't give. The hybrid ran only on its structures, so a level beside a charge of +2 isn't settled here either.", "As the Fermi level rises through the gap, the defect's charge goes from +1 to 0, then −1, then −2. (+1/0) lies 1.21 eV above the valence-band top and 3.67 eV below the conduction-band bottom. (0/−1) lies 3.06 eV above the valence-band top and 1.82 eV below the conduction-band bottom. (−1/−2) lies 3.07 eV above the valence-band top and 1.81 eV below the conduction-band bottom.", "Counting from the valence-band top, the study from r²SCAN's energies, in the same gap, has (+2/+1) at 0.25 eV; (+1/0) at 1.31 eV; (0/−1) at 2.78 eV; (−1/−2) at 3.13 eV. Not all of that study's levels are settled.", "At a charge of −2, it has 2 Ge at 1.84 to 1.87 Å and 1 Ca at 2.34 Å. At a charge of −1, with one unpaired electron and 67% of the atoms' spin on one O, it has 2 Ge at 1.92 to 1.98 Å, 1 O at 2.09 Å and 1 Ca at 2.49 Å. At a charge of 0, it has 1 O at 1.45 Å. At a charge of +1, with one unpaired electron and 81% of the atoms' spin on two O, it has 1 O at 1.34 Å.", "At a charge of +1, HSE06 leaves a force of 1.7 eV/Å, net of any in the perfect cell, on an atom, so that state might gain up to some tenths of an eV by relaxing.", "The charge −1 is stable by only 0.01 eV, which is within this method's error, so it may not be stable at all. HSE06 often makes so wide a gap too narrow, by a few tenths of an eV or, in the widest, by over 2 eV, so levels may lie further from one edge or both than is given, and one just inside the true gap may be missed."]}, "run_times": {"this_property": ["Our DFT code, r²SCAN single point (32 atoms, 24 k-points): 15 s on 4 vCPUs (AMD EPYC).", "Our DFT code, HSE06 single point with band energies (32 atoms, 16 k-points, bands at 1 k-point): 75 s on 16 vCPUs (AMD EPYC).", "Our DFT code, r²SCAN single point with band energies (32 atoms, 60 k-points, bands at 4 k-points): 20 s on 4 vCPUs (AMD EPYC).", "Our DFT code, r²SCAN DFPT Γ-point phonons, permittivity and Born charges with their ground state (32 atoms, 24 k-points, further k-points of its own for the field's response): 90 s on 16 vCPUs (AMD EPYC).", "pydefect, finite-size charge corrections, 19 runs: 2 to 4 s each on 4 vCPUs, summing to 47 s.", "Its runs, timed or not, include those on the perfect crystal, and the semilocal search for the defect's structures."]}}